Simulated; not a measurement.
{"material": "P-3m1 Ta₂C(01-11) on P6/mmm SrAg₅(10-10)", "family": "joints between two conductors", "design": {"substrate": "SrAg5", "film": "Ta2C", "fit": 1}, "method": "One abrupt interface between two stoichiometric slabs in vacuum, at 0 K, with the film strained to the substrate. Indices are on the axes of each space group's standard setting. Each crystal was relaxed beforehand in r²SCAN+rVV10 in VASP. The learned potential PET-MAD ranked its faces and endings, and with D3 chose the arrangement, and but for magnetic metals and some other magnets set the film's thinning and inner displacements and each slab's far face, which DFT holds as they are. r²SCAN+rVV10 in our DFT code (PAW, 480 eV, dipole correction) relaxed up to 6 Å on each side of the interface, and the same atoms of each slab alone, for up to three pairs of endings. The values are those of the pair with the highest work of separation less the cost of its two cuts, which is the potential's less what the bare slabs gain in DFT.", "check_against_measurements": {"summary": "The works were compared with published values for 30 pairs. The 6 pairs of solid elements, whose values rest on estimated surface energies, were 0.27 J/m² off (root mean square), but the 24 of a metal on a carbide, nitride or boride, mostly measured as liquid drops and then raised by 28% (the median by which the solid metals' calculated surface energies exceed their liquids' measured surface tensions), were 1.3 J/m² too high on average, and their differences hardly beat predicting none (1.15 against 1.26 J/m²). The work functions of 41 faces, nearly all of elements, were 0.31 eV off, and 0.11 eV too low on average. Works between other compounds, and the distance, are unchecked. About a fifth of the library was added after this comparison: most of its magnets, ordered alloys and semimetals, every crystal of over 24 atoms, and those with Pr, Nd or a noble gas.", "properties": {"work of separation": {"bar": "missed, with an error in a change of 1.18 J/m², against a bar of 0.45 and 1.44 for predicting no change", "least_change_taken_as_resolved": "1.45 J/m²"}, "contact potential": {"bar": "missed, with an error in a change of 0.41 eV, against a bar of 0.30 and 0.82 for predicting no change", "least_change_taken_as_resolved": "0.45 eV"}}}, "warnings": ["Nothing tests how far the two crystals would react in time, or whether this interface could be grown. Other faces, endings or oxygen contents can give very different values."], "substrate": {"formula": "SrAg5", "space_group": "P6/mmm", "lattice_lengths_A": [5.697, 5.697, 4.548], "face": "(10-10)", "cells_in_the_ending": 1, "outer_planes_before_relaxing": "Ag, Ag₂ at 0.8 Å, Ag at 1.6 Å", "on_the_relaxed_bare_face": "each element's outermost atom lies at a depth of 0.0 Å for Ag and 3.1 Å for Sr", "bare_work_function_eV": 4.17}, "film": {"formula": "Ta2C", "space_group": "P-3m1", "lattice_lengths_A": [3.103, 3.103, 4.935], "face": "(01-11)", "cells_in_the_ending": 1, "outer_planes_before_relaxing": "TaC, Ta at 0.4 Å, TaC at 2.5 Å, Ta at 2.7 Å", "on_the_relaxed_bare_face": "each element's outermost atom lies at a depth of 0.0 Å for C and 0.1 Å for Ta", "note": "The lattice lengths are the unstrained crystal's, and the bare levels the strained film's.", "bare_work_function_eV": 4.57}, "fit": "3 cells of Ta₂C(01-11) on 2 of SrAg₅(10-10), with [1-101] along [1-213], in 51.8 Å² and 81 atoms; the film is strained by +1.4% and −2.3% in the plane and +0.2% along its normal", "values": {"work_of_separation_J_per_m2": 2.14, "shortest_distance_across_A": 2.53, "contact_potential_eV": 0.4}, "standard_errors": {"work_of_separation_J_per_m2": 0.03, "contact_potential_eV": 0.54, "shortest_distance_across_A": 0.07}, "definitions": {"work_of_separation_J_per_m2": "The energy to part the interface into two relaxed slabs, with the film still strained.", "shortest_distance_across_A": "The shortest distance between an atom of the substrate and one of the film.", "contact_potential_eV": "The film's work function less the substrate's, on the bare faces that join.", "standard_errors": "Rough allowances for tied endings, a field in a slab, charge in r²SCAN's bands or a semimetal's gap on the k-mesh. They aren't statistical, and leave out the method's own error."}, "search": ["the learned potential PET-MAD, with D3's dispersion, relaxed 32 placings of 2 pairs of endings, and has a work of separation of 2.41 J/m² for this one", "SrAg₅ ends, before relaxing and in one cell of its face, in Ag, Ag₂ at 0.8 Å, Ag at 1.6 Å", "Ta₂C ends, before relaxing and in one cell of its face, in TaC, Ta at 0.4 Å, TaC at 2.5 Å, Ta at 2.7 Å"], "other_endings": ["in the same DFT with SrAg₅ ending in SrAg, Ag at 1.6 Å, Ag₂ at 2.5 Å, which ranks 0.06 J/m² behind: contact potential +1.48 eV and work of separation 2.08 J/m², with a bare work function of 3.10 eV for SrAg₅ and Ta–Ag nearest across (its joined cell's furthest atom, of Ag, moved 0.29 Å)", "another pair of endings ties with the first, in this ranking or in the potential's alone, so its values could have come first"], "bonding": "shortest distance across 2.53 Å (C–Ag, the film's atom first); contacts within 1.17 times their covalent radii and 0.7 Å of both atoms' shortest: C–Ag 3.9 per nm² at 2.53–2.54 Å, Ta–Ag 28.9 per nm² at 2.63–3.46 Å", "structure": {"cell_A": [[4.548, 5.697, 0.0], [-4.548, 5.697, 0.0], [0.0, 0.0, 38.4]], "symbols": "Sr Ag Ag Ag Ag Ag Sr Ag Ag Ag Ag Ag Sr Ag Ag Ag Ag Ag Sr Ag Ag Ag Ag Ag Sr Ag Ag Ag Ag Ag Sr Ag Ag Ag Ag Ag Ta C Ta Ta C Ta Ta C Ta Ta C Ta Ta C Ta Ta C Ta Ta C Ta Ta C Ta Ta C Ta Ta C Ta Ta C Ta Ta C Ta Ta C Ta Ta C Ta Ta C Ta", "substrate_atoms": 36, "positions_from_the_learned_potential_A": [[0.0, 2.85, 7.04], [-2.28, 5.7, 6.98], [4.54, 5.7, 8.61], [-2.28, 7.13, 9.41], [2.27, 4.26, 9.41], [-0.0, 2.85, 10.25], [0.0, 0.0, 11.87], [2.27, 2.85, 11.87], [-0.0, 2.85, 13.51], [2.27, 4.27, 14.34], [-2.27, 7.12, 14.34], [0.0, 5.7, 15.16], [-0.02, 2.86, 16.7], [-2.19, 5.72, 16.83], [-0.0, 11.34, 18.22], [-2.51, 7.01, 19.41], [2.45, 4.14, 19.15], [-0.0, 3.23, 19.75], [0.0, 8.55, 7.04], [2.27, 5.7, 6.98], [-0.01, 5.7, 8.61], [2.27, 7.13, 9.41], [-2.28, 4.26, 9.41], [-0.0, 8.54, 10.25], [0.0, 5.7, 11.87], [-2.27, 2.85, 11.87], [0.0, 8.55, 13.51], [-2.27, 4.27, 14.34], [2.27, 7.12, 14.34], [0.0, 11.39, 15.16], [0.01, 8.5, 16.67], [2.19, 5.73, 16.83], [-0.0, 5.74, 18.63], [2.51, 7.01, 19.43], [-2.45, 4.14, 19.14], [-0.0, 8.28, 19.76], [3.01, 7.5, 31.37], [-1.54, 6.03, 31.42], [-0.02, 4.52, 31.12], [-1.54, 6.18, 29.1], [-0.02, 4.64, 28.99], [-1.54, 3.09, 28.82], [-0.02, 4.87, 26.8], [-1.54, 3.33, 26.62], [-0.02, 1.78, 26.44], [-1.53, 3.56, 24.41], [-0.02, 1.99, 24.26], [-0.02, 6.15, 24.11], [-0.02, 2.12, 22.14], [-3.05, 6.33, 21.87], [-1.52, 4.87, 21.75], [-3.05, 7.5, 31.37], [1.49, 6.03, 31.42], [3.01, 4.52, 31.12], [1.49, 6.18, 29.1], [3.01, 4.64, 28.99], [1.49, 3.09, 28.82], [3.01, 4.87, 26.8], [1.49, 3.33, 26.62], [-1.54, 7.47, 26.44], [1.48, 3.56, 24.41], [-1.54, 7.7, 24.24], [3.0, 6.14, 24.11], [-1.55, 7.88, 22.1], [-0.02, 6.35, 21.9], [1.48, 4.87, 21.75], [-0.02, 7.5, 31.37], [-0.02, 0.33, 31.42], [-3.06, 4.52, 31.12], [-0.02, 0.49, 29.1], [-3.06, 4.64, 28.99], [-0.03, 8.78, 28.82], [-3.06, 4.87, 26.8], [-0.02, 9.02, 26.62], [1.49, 7.47, 26.44], [-0.02, 9.26, 24.4], [1.49, 7.7, 24.24], [-3.05, 6.14, 24.11], [1.51, 7.88, 22.1], [3.01, 6.33, 21.87], [-0.02, 10.56, 21.65]], "relaxed_positions_A": [[0.0, 2.85, 7.04], [-2.28, 5.7, 6.98], [4.54, 5.7, 8.61], [-2.28, 7.13, 9.41], [2.27, 4.26, 9.41], [-0.0, 2.85, 10.25], [0.0, 0.0, 11.87], [2.27, 2.85, 11.87], [0.0, 2.85, 13.51], [2.27, 4.27, 14.34], [-2.27, 7.12, 14.34], [0.0, 5.7, 15.16], [-0.0, 2.83, 16.72], [-2.2, 5.67, 16.84], [-0.01, 11.29, 18.24], [-2.56, 6.96, 19.43], [2.49, 4.07, 19.24], [-0.01, 3.27, 19.77], [0.0, 8.55, 7.04], [2.27, 5.7, 6.98], [-0.01, 5.7, 8.61], [2.27, 7.13, 9.41], [-2.28, 4.26, 9.41], [-0.0, 8.54, 10.25], [0.0, 5.7, 11.87], [-2.27, 2.85, 11.87], [0.0, 8.55, 13.51], [-2.27, 4.27, 14.34], [2.27, 7.12, 14.34], [0.0, 11.39, 15.16], [-0.0, 8.48, 16.69], [2.2, 5.67, 16.84], [-0.01, 5.7, 18.56], [2.54, 6.96, 19.43], [-2.51, 4.07, 19.24], [-0.01, 8.11, 19.79], [3.02, 7.57, 31.37], [-1.53, 6.09, 31.42], [-0.02, 4.59, 31.12], [-1.53, 6.25, 29.1], [-0.02, 4.71, 28.99], [-1.53, 3.15, 28.82], [-0.02, 4.94, 26.8], [-1.53, 3.39, 26.62], [-0.01, 1.84, 26.43], [-1.52, 3.62, 24.42], [-0.01, 2.03, 24.28], [-0.01, 6.2, 24.11], [-0.01, 2.18, 22.16], [-3.04, 6.4, 21.85], [-1.51, 4.92, 21.76], [-3.04, 7.57, 31.37], [1.5, 6.09, 31.42], [3.02, 4.59, 31.12], [1.5, 6.25, 29.1], [3.02, 4.71, 28.99], [1.5, 3.15, 28.82], [3.02, 4.94, 26.8], [1.5, 3.39, 26.62], [-1.53, 7.54, 26.43], [1.49, 3.62, 24.42], [-1.54, 7.75, 24.26], [3.02, 6.17, 24.11], [-1.55, 7.97, 22.13], [-0.01, 6.42, 21.9], [1.49, 4.92, 21.76], [-0.01, 7.57, 31.37], [-0.01, 0.4, 31.42], [-3.05, 4.59, 31.12], [-0.02, 0.55, 29.1], [-3.05, 4.71, 28.99], [-0.02, 8.85, 28.82], [-3.05, 4.94, 26.8], [-0.02, 9.09, 26.62], [1.5, 7.54, 26.43], [-0.01, 9.33, 24.41], [1.51, 7.75, 24.26], [-3.04, 6.17, 24.11], [1.52, 7.97, 22.13], [3.01, 6.4, 21.85], [-0.01, 10.59, 21.62]], "largest_force_eV_per_A": 0.054}, "run_times": ["structure search with the learned potential PET-MAD and D3 (81 atoms): 160 s on 16 vCPUs (AMD EPYC).", "r²SCAN+rVV10 relaxation of a slab in our DFT code, 5 runs (36 to 81 atoms): 34 to 139 s each on 16 vCPUs (AMD EPYC, Intel Xeon).", "r²SCAN+rVV10 single point of a slab in our DFT code, 5 runs (36 to 81 atoms): 80 to 292 s each on 16 vCPUs (Intel Xeon)."]}